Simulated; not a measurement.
{"formula": "Au2Sn3", "space_group": "C2/m", "property": "relaxed structure and formation energy", "method": {"name": "r²SCAN", "program": "our DFT code", "known_error": "On alloys and other crystals with few anions or none in our tests, it missed measured formation enthalpies by 0.05 eV per atom and volumes by 1.5% on average. Its competing phases and elements may have used any of our builds. Put on one zero, their energies agreed within 0.13 meV per atom in nine of ten, but about one magnetic run in fifty ended in another state."}, "notes": ["DFT took every step of the relaxation. No distortion of lower symmetry was looked for, except any that an order of spins or orbitals brings, so the crystal may be unstable against one.", "The values with spin–orbit coupling rest on a further run, with no atom moved. All the others leave it out. In our tests on six compounds, our DFT code and VASP differed by 0.01 eV per atom on average in the coupling's effect on the formation energy.", "The hull is built from a list of measured and predicted phases of these elements, in the same method. Most of those were relaxed by a learned potential and then loosely by DFT, which in a few left the potential's cell as it was.", "In our tests the cohesive energies of 22 transition metals missed by 0.4 eV per atom on average, and a compound carries its elements' errors in proportion.", "The states at the Fermi level are averaged over about 0.1 eV.", "A label such as Au1 counts that element's sites, in the structure's order.", "The formation energy is relative to fcc Au and grey Sn.", "r²SCAN puts grey tin, the reference for Sn, about 0.1 eV per atom too far below white tin, the metal (against the real difference in Mehl et al., arXiv:2010.07168). So a metal's formation energy can be about 0.1 eV too high for each Sn atom, as our fit to measured intermetallics also finds, with a wide scatter. That changes its energy above the hull only where elemental Sn is a competing phase."], "caution": "Some of these results are doubtful; see the notes after them.", "structure": {"cell": {"a": 17.551, "b": 4.312, "c": 10.043, "beta": 97.19}, "sites": [["Au", "4i", 0.1367, 0, 0.4684], ["Au", "4i", 0.1896, 0, 0.1492], ["Au", "4i", 0.4664, 0, 0.1742], ["Sn", "2a", 0, 0, 0], ["Sn", "4i", 0.0293, 0, 0.6525], ["Sn", "4i", 0.2912, 0, 0.3918], ["Sn", "4i", 0.3252, 0, 0.0283], ["Sn", "4i", 0.3816, 0, 0.7222]], "relaxed_in": "r²SCAN", "before_relaxation": {"source": "a calculated one from the Alexandria database", "space_group": "C2/m", "cell": {"a": 17.64, "b": 4.417, "c": 10.052, "beta": 96.92}, "sites": [["Au", "4i", 0.1394, 0, 0.468], ["Au", "4i", 0.1845, 0, 0.1464], ["Au", "4i", 0.4645, 0, 0.1794], ["Sn", "2a", 0, 0, 0], ["Sn", "4i", 0.0308, 0, 0.652], ["Sn", "4i", 0.293, 0, 0.3866], ["Sn", "4i", 0.3245, 0, 0.0295], ["Sn", "4i", 0.3818, 0, 0.7206]]}}, "values": {"formation_energy_eV_per_atom": -0.055, "energy_above_hull_meV_per_atom": 60, "cohesive_energy_eV_per_atom": 3.38, "band_gap_eV": 0.0, "states_at_fermi_level_per_eV_per_atom": 0.37, "unenhanced_sommerfeld_coefficient_mJ_per_K2_per_mol_of_atoms": 0.88, "density_g_per_cm3": 9.91, "volume_Å3_per_atom": 25.14, "magnetic_order": "none", "formation_energy_with_spin_orbit_eV_per_atom": -0.065, "band_gap_with_spin_orbit_eV": 0.0, "states_at_fermi_level_with_spin_orbit_per_eV_per_atom": 0.37, "dimensions_of_bonding": 3, "is_polar": false, "nearest_neighbours_Å": {"Au–Sn": 2.72}, "neighbours": {"Au1": "7 Sn at 2.79 to 3.01 Å", "Au2": "7 Sn (6 at 2.79 to 2.88 and 1 at 3.47 Å) and 1 Au at 3.45 Å", "Au3": "6 Sn at 2.72 to 2.88 Å [octahedron, angles 79 to 107°]", "Sn1": "6 Au (4 at 2.88 and 2 at 3.47 Å)", "Sn2": "4 Au (2 at 2.77, 1 at 2.80 and 1 at 3.01 Å) and 4 Sn (1 at 3.11, 2 at 3.51 and 1 at 3.59 Å)", "Sn3": "4 Au (2 at 2.79, 1 at 2.83 and 1 at 2.91 Å)", "Sn4": "4 Au (1 at 2.72, 2 at 2.79 and 1 at 2.80 Å) and 3 Sn (1 at 3.35 and 2 at 3.40 Å)", "Sn5": "5 Au (1 at 2.74, 2 at 2.87 and 2 at 2.88 Å) and 4 Sn (1 at 3.35, 1 at 3.49 and 2 at 3.51 Å)"}, "lowest_mixture_of_other_formulas": [{"formula": "AuSn2", "space_group": "Pbca", "share_of_atoms": 0.6, "formation_energy_eV_per_atom": -0.087, "structure_is_from": "the Materials Project"}, {"formula": "AuSn", "space_group": "P6_3/mmc", "share_of_atoms": 0.4, "formation_energy_eV_per_atom": -0.13, "structure_is_from": "the Materials Project"}], "energy_above_that_mixture_meV_per_atom": 50, "lower_form_from_a_second_start": {"space_group": "C2/m", "cell": {"a": 17.439, "b": 4.415, "c": 9.712, "beta": 95.83}, "sites": [["Au", "4i", 0.1607, 0, 0.4482], ["Au", "4i", 0.1869, 0, 0.1545], ["Au", "4i", 0.456, 0, 0.1977], ["Sn", "2a", 0, 0, 0], ["Sn", "4i", 0.0481, 0, 0.6334], ["Sn", "4i", 0.3154, 0, 0.3734], ["Sn", "4i", 0.3237, 0, 0.0209], ["Sn", "4i", 0.3888, 0, 0.7252]]}}, "notes_on_the_results": {"notes": ["Started from a learned potential's guess instead, DFT relaxes the crystal into another form, with space group C2/m and 24.80 Å³ per atom, which is 7 meV per atom lower.", "Neighbours in that form: Au1 has 6 Sn at 2.79 to 2.87 Å and 1 Au at 2.93 Å. Au2 has 7 Sn (6 at 2.78 to 2.93 and 1 at 3.45 Å) and 1 Au at 2.93 Å. Au3 has 7 Sn at 2.73 to 3.13 Å. Sn1 has 6 Au (4 at 3.07 and 2 at 3.45 Å). Sn2 has 3 Au (2 at 2.76 and 1 at 2.79 Å) and 3 Sn (1 at 2.94 and 2 at 3.25 Å). Sn3 has 5 Au at 2.81 to 3.13 Å and 4 Sn (2 at 3.25, 1 at 3.44 and 1 at 3.52 Å). Sn4 has 4 Au (1 at 2.73, 2 at 2.78 and 1 at 2.83 Å) and 4 Sn (1 at 3.19, 2 at 3.38 and 1 at 3.44 Å). Sn5 has 5 Au (1 at 2.73, 2 at 2.86 and 2 at 2.88 Å) and 2 Sn at 3.19 and 3.52 Å.", "The other values and the later notes are of the crystal, and not of that form.", "The crystal lies 60 meV per atom above another structure of this formula, one from our own calculations in space group Pnma. That structure has a formation energy of −0.115 eV per atom and 24.4 Å³ per atom, and is listed with 20 atoms in its primitive cell. On its own mesh of k-points, that structure's gap is zero in r²SCAN.", "No lower state came from starting with parallel spins."]}, "run_times": {"relaxation_and_ground_state": ["The learned potential PET-MAD, first guess at the structure, which DFT may not use (15 atoms): 20 s on 4 vCPUs (AMD EPYC).", "Our DFT code, r²SCAN single point, 2 runs (15 atoms, 24 k-points, spin-polarised): 33 s each on 4 vCPUs (Intel Xeon).", "Our DFT code, r²SCAN single point, 8 runs (15 atoms): from 10 s (108 k-points, light settings) to 27 s (240 k-points) on 16 vCPUs (Intel Xeon), summing to 2.2 min.", "Our DFT code, r²SCAN relaxation, 4 runs (15 atoms): from 30 s (48 k-points, 11 steps) to 48 s (108 k-points, 9 steps) on 16 vCPUs (Intel Xeon), summing to 2.6 min.", "Our DFT code, r²SCAN single point with band energies (15 atoms, 144 k-points, bands at 196 k-points): 45 s on 16 vCPUs (Intel Xeon).", "Our DFT code, r²SCAN single point with density of states (15 atoms, 60 k-points, 480-point k-mesh for the density of states): 24 s on 16 vCPUs (Intel Xeon).", "Our DFT code, r²SCAN+SOC single point with density of states (15 atoms, 60 k-points, 480-point k-mesh for the density of states): 1.9 min on 16 vCPUs (Intel Xeon).", "Together these used 2.2 vCPU-hours."]}}